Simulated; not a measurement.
{"material": "amorphous Sb₁₁Se₈₉", "family": "infrared chalcogenide glasses", "design": {"base": "Se", "second": "Sb", "second_percent": 11, "third": null, "third_percent": 0, "fourth": null, "fourth_percent": 0}, "nominal_atomic_percent": {"Sb": 11.0, "Se": 89.0}, "method": "One cell of this glass. A learned potential (a NEP) made a melt of about 100 atoms at 1400 K. The DFT code then cooled it on r²SCAN+rVV10's own forces, from 1200 to 300 K at 14 K/ps under 0.3 GPa, at Γ, with large-core PAW datasets, a cutoff of 300 eV, a smearing of 0.15 eV, steps of 10 fs and a loose convergence of the electrons. It then relaxed the atoms and the volume at 0 K, with its usual datasets. One cell's values scatter about the glass's. The load was chosen to bring six trial glasses near their measured densities when a learned potential cooled them. So fast a quench leaves more disorder than a real glass has, and the composition may really crystallise or unmix. The DFT code calculated the cells in r²SCAN+rVV10 at Γ, without spin. A cell counts as relaxed if no force is over 0.15 eV/Å. A learned potential proposes how the ions follow a strain or a field, and directions in which it slides are pinned. That can leave one cell's modulus a fifth too high. The moduli are Voigt's averages, an upper bound. Neighbours are counted within 0.4 Å of the sum of their covalent radii but not across four-membered rings, and their means are over the atoms. The mean bond length averages each kind of bond's median. The formation energy is from the elements' crystals, in the same build and at the same cutoff but on their own k-meshes, with no correction. The electrons' responses are plain r²SCAN's. ε∞ and the Born charges are by perturbation theory, on a shifted 2×2×2 mesh. The spectrum is the DFT code's, of independent electrons on a 2×2×2 mesh, with the empty bands raised by HSE06's shift. Tauc's line is fitted where α is 100,000 to 400,000 per cm. The index is at 1550 nm, from that spectrum alone. The index leaves out the defects' absorption, below the Tauc gap or under 0.25 eV in r²SCAN. From that cut up to the foot of the range of Tauc's fit, or to 0.2 eV above the cut if that is higher, ε₂ is capped by a curve of Tauc's form, (1 − cut/E)², which is scaled to meet the spectrum there, so that ε₂ falls to zero with no step. That shape is a choice. The cut, and the share of ε₂ that the cap keeps, are the whole glass's. A nearly gapless cell's index can be a fifth from the others'. In plain r²SCAN this cell's gap is 1.16 eV at Γ, but 1.06 eV on the spectrum's mesh, so a gap at Γ overstates its band gap.", "check_against_measurements": "None of these values has been checked against measurements.", "atoms_in_the_cell": {"Sb": 10, "Se": 87}, "density_g_per_cm3": 4.545, "youngs_modulus_gpa": null, "mean_coordination": 2.103, "mean_bond_length_angstrom": 2.434, "formation_energy_ev_per_atom": 0.025, "static_dielectric_constant": 10.608, "refractive_index": 2.821, "tauc_gap_ev": null, "bulk_modulus_gpa": null, "shear_modulus_gpa": null, "electronic_dielectric_constant": 8.151, "hse06_gap_between_levels_at_gamma_ev": 1.669, "failures": [], "structure_relaxed_by_dft": {"cubic_cell_side_angstrom": 14.35, "positions_angstrom": {"Sb": [[11.32, 10.389, 0.427], [3.746, 7.892, 8.951], [4.658, 1.843, 12.296], [1.945, 6.491, 13.139], [5.354, 4.754, 9.947], [13.637, 1.932, 0.454], [0.862, 0.378, 3.786], [14.081, 12.209, 6.242], [1.355, 9.03, 2.375], [9.468, 8.727, 9.315]], "Se": [[7.028, 13.52, 11.942], [0.575, 7.7, 11.302], [4.155, 6.736, 3.203], [5.253, 9.728, 5.149], [12.383, 11.148, 9.696], [11.516, 12.559, 6.807], [2.717, 12.569, 14.079], [7.394, 2.591, 3.841], [8.155, 10.13, 2.719], [3.447, 8.38, 14.248], [3.888, 11.021, 6.494], [12.843, 4.456, 0.487], [4.835, 6.799, 0.991], [6.523, 12.805, 6.194], [5.054, 12.35, 14.168], [13.451, 9.702, 3.668], [13.455, 10.979, 11.798], [11.98, 1.316, 8.259], [7.166, 3.799, 1.878], [8.665, 2.385, 11.652], [8.638, 4.779, 6.533], [10.225, 11.404, 5.201], [9.403, 14.157, 0.92], [10.156, 6.882, 13.304], [8.032, 7.117, 12.33], [3.348, 14.08, 4.191], [11.932, 7.921, 9.004], [10.851, 0.172, 2.709], [11.734, 8.707, 2.389], [2.102, 9.384, 6.144], [4.057, 3.275, 0.006], [13.212, 13.19, 12.553], [0.312, 13.803, 8.277], [14.1, 1.82, 10.929], [8.612, 8.326, 6.889], [9.132, 5.066, 1.592], [6.637, 4.099, 5.517], [10.793, 12.96, 10.079], [10.836, 13.074, 12.408], [3.664, 1.948, 5.021], [4.469, 5.69, 7.696], [13.726, 3.893, 10.003], [5.352, 1.414, 8.333], [6.627, 0.812, 6.514], [3.35, 3.089, 10.44], [10.899, 2.843, 12.383], [12.531, 6.464, 5.641], [2.141, 11.679, 10.402], [1.355, 6.865, 9.27], [0.995, 2.318, 12.875], [6.196, 11.03, 9.384], [7.448, 7.94, 3.228], [5.701, 14.33, 1.081], [9.246, 6.472, 3.482], [2.584, 13.474, 8.588], [1.347, 2.211, 1.961], [9.823, 1.336, 7.379], [8.393, 6.485, 10.081], [1.707, 4.757, 5.084], [8.904, 3.308, 8.321], [13.145, 2.861, 6.858], [0.361, 10.033, 7.57], [11.786, 4.669, 11.295], [14.28, 13.122, 1.936], [0.522, 6.691, 5.758], [7.482, 11.317, 11.319], [8.23, 0.499, 10.31], [10.45, 9.114, 5.696], [0.274, 9.674, 0.12], [11.14, 3.552, 3.692], [12.242, 12.586, 3.032], [11.865, 5.883, 7.826], [7.478, 13.536, 2.273], [3.715, 10.27, 11.186], [4.558, 6.873, 11.244], [8.691, 10.095, 0.452], [11.311, 8.822, 12.645], [12.566, 1.99, 4.748], [14.183, 7.32, 0.232], [12.805, 4.945, 2.779], [2.396, 5.092, 2.895], [3.179, 1.95, 7.266], [5.948, 3.993, 13.066], [7.869, 11.878, 7.83], [4.875, 10.632, 2.909], [2.642, 11.327, 2.893], [2.236, 13.605, 12.05]]}}, "notes_on_the_results": {"why_null": "Values of tauc_gap_ev that aren't known to be sound are left out. Values of youngs_modulus_gpa, bulk_modulus_gpa and shear_modulus_gpa that aren't known to be sound are left out."}, "run_times": ["melt and quench on a learned NEP in LAMMPS, and an anneal on PET-MAD-S 1.6, of which only 4 hot melts are used here, 6 runs (97 to 104 atoms): 907 to 1,005 s each on 4 vCPUs (AMD EPYC).", "r²SCAN+rVV10 dynamics in the DFT code, for one of a quench's four stages, 16 runs (97 to 104 atoms): 2,729 to 6,317 s each on 16 vCPUs (Intel Xeon).", "r²SCAN+rVV10 relaxation, 4 runs (97 to 104 atoms): 154 to 440 s each on 8 vCPUs (AMD EPYC, Intel Xeon).", "r²SCAN+rVV10 elastic constants in the DFT code, with the ions' moves proposed by the learned potential PET-MAD-S 1.6, 4 runs (97 to 104 atoms): 200 to 501 s each on 16 vCPUs (AMD EPYC, Intel Xeon).", "r²SCAN optical spectrum and HSE06 levels in the DFT code, 4 runs (97 to 104 atoms): 243 to 378 s each on 16 vCPUs (Intel Xeon).", "r²SCAN response to a field in the DFT code, 4 runs (97 to 104 atoms): 387 to 1,143 s each on 16 vCPUs (AMD EPYC, Intel Xeon).", "r²SCAN+rVV10 force constants in the DFT code, along moves proposed by the learned potential PET-MAD-S 1.6, 4 runs (97 to 104 atoms): 132 to 204 s each on 16 vCPUs (AMD EPYC, Intel Xeon)."]}